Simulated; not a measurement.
{"formula": "V2O5", "space_group": "Pnma", "property": "spin–orbit splittings at the band edges", "method": {"name": "r²SCAN with spin–orbit coupling", "program": "dft", "known_error": "In our tests on 11 semiconductors with no atom heavier than tellurium, r²SCAN's split-off energies were typically 5% under the measured ones (in Carrier and Wei, arXiv:cond-mat/0403409), while its gaps are usually too narrow, and its spin splittings have had only one test against measurement (Sakano et al., arXiv:1205.3005)."}, "notes": ["The bands, and so the gap, were made self-consistent with spin–orbit coupling, with no atom moved.", "The crystal has an inversion, which with time reversal keeps every level twofold, so no band's spins are split.", "Coordinates of k are in the reciprocal axes of the conventional cell.", "The remaining notes are on the crystal's structure and ground state.", "A crystal with this formula and space group has been made, but this one began from another, predicted structure, and needn't have the same arrangement of atoms.", "The gap in r²SCAN is typically 20 to 30% too narrow, by our tests."], "caution": "The crystal's structure or ground state is in some doubt; see the notes after the results.", "values": {"r²SCAN_gap_without_the_coupling_eV": 1.97, "r²SCAN_gap_with_the_coupling_eV": 1.97, "valence_top_at": "near k = (0, 0, 0.46)", "conduction_bottom_at": "near k = (0, 0.38, 0)", "valence_spin_splitting_meV": 0, "valence_spin_splitting_coefficient_α_eV_Å": 0, "conduction_spin_splitting_meV": 0, "conduction_spin_splitting_coefficient_α_eV_Å": 0}, "measured": ["Measured on V2O5 (Pmmn): band gap 2.1 eV.", "Measured on V2O5 (Pmmn): band gap 2.3 eV.", "Measured on V2O5 (layered bulk V2O5, Pmmn): optical gap 2.35 eV (optical measurement from earlier literature)."], "structure": {"cell": {"a": 7.952, "b": 6.455, "c": 7.514}, "sites": [["V", "4c", 0.1193, 0.25, 0.1185], ["V", "4c", 0.3257, 0.25, 0.7349], ["O", "4c", 0.1394, 0.25, 0.6637], ["O", "4c", 0.2889, 0.25, 0.9782], ["O", "4c", 0.4464, 0.25, 0.5112], ["O", "8d", 0.1229, 0.0314, 0.2475]], "relaxed_in": "r²SCAN", "starting_structure": "a calculated one from the Materials Project"}, "ground_state": {"method": "r²SCAN", "program": "dft", "energy_above_hull_meV_per_atom": 19, "magnetic_order": "none"}, "notes_on_the_results": {"notes": ["Without the coupling, neither edge is a threefold level that lies clear of the other bands, so no split-off energy is given.", "The remaining notes are on the crystal's structure and ground state.", "The crystal lies 19 meV per atom above another structure of this formula, one from our own calculations in space group P4/n.", "Another structure of this formula, a measured one (COD 2020756) in space group Pmmn, lies 7 meV per atom below the crystal."]}, "run_times": {"this_property": ["r²SCAN+SOC single point with band energies (28 atoms, 36 k-points, with a search for the band edges over many further k-points): 27 s on 16 vCPUs (AMD EPYC)."]}}